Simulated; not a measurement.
{"film": "amorphous In–Ga–Zn oxide (In:Ga:Zn = 3:1:1)", "defect": "one added H", "method": "Plane-wave PAW DFT in VASP 6.6.1, with the potentials In_d, Ga_d_GW, Zn, O and H, at 450 eV, in a periodic amorphous cell of about 72 metal atoms, made self-consistent at the one k-point (¼, ¼, ¼). Each run begins with a rough one in PBEsol, which in a charged cell gives a BRMIX warning, as it starts from neutral atoms. Every run is a single point at a structure that r²SCAN relaxed in our DFT code, in a cell that a learned potential had quenched. A defect's structure is a minimum from a search about one site. It needn't be the lowest there, nor its charge the stable one. The cell has one defect for about 100 O, and a uniform background cancels any charge. Its O are matched to the perfect film's by the least movement, which also names any vacant site, and a distance from the defect is from the nearest of that site and its H. r²SCAN and LAK are meta-GGAs, and HSE06 is a screened hybrid. A quadrupole coupling, as NMR sees it, is C_Q = eQV_zz/h, where V_zz is the largest principal value in size of the electric field gradient at the nucleus, with the atoms at rest and no spin. η is that tensor's asymmetry, from 0 to 1, and near 1 the sign of C_Q means little. Q is 2.85783 for ²H, −25.58 for ¹⁷O, 772 for ¹¹⁵In, 107 for ⁷¹Ga and 122 for ⁶⁷Zn, in mb (Pyykkö, Mol. Phys. 116, 1328, 2018), the last good to 8%. The cores are frozen, so their polarisation is left out. The atoms described are any H, any hydroxyl's O, the nearest metal to any H on metal and, where electrons are trapped, the nearby metal or pair of metals whose spheres gain most s electrons in r²SCAN. Beside an H, those must also match the metals that hold the electrons in our DFT code. If that leaves no O or no metal, the most changed one is added, which is that within 4 Å whose 1s level the defect moves most, up or down. In, Ga and Zn count as bonded to O within 2.65, 2.35 and 2.5 Å, and to H within 2.45, 2.2 and 2.25, and H to O within 1.3.", "film's_making": "The film is modelled by 8 cubic, periodic and stoichiometric cells of 168 atoms, with no surface and no hydrogen of their own. A learned potential cooled each from a melt, at 10 K/ps from 1,900 to 700 K, at no pressure. r²SCAN relaxed the cells to zero pressure, though a cube keeps a shear stress of about 1 GPa, and aged them: it put a vacancy (neutral, and +2) or a proton at each O, or a hydride beside each metal atom, relaxed, undid that and relaxed again, and kept any form that was over 0.04 eV lower with no O–O or metal–metal bond. A wider search can still find lower ones. A sputtered or ALD film isn't made so, and its structure may differ.", "known_errors": "Against PySCF's r²SCAN with all electrons in 11 small molecules, the gradients at In, Ga and Zn were on average 10 to 12% too small with the usual potentials, and 2 to 4% with semicore ones, which free the next s and p shells. With either they were about 4% too small at O, and 3% too large at H. In four cells of amorphous InGaZnO₄, semicore potentials raised In's by 10%, Ga's by 9% and Zn's by 4%. No value here is corrected for that. In five defects' cells with the usual potentials, a cutoff of 600 eV or four k-points moved an element's in r²SCAN by under 1% on average. No larger cell was tried, and no second code has repeated a film.", "lab_check": "Against seven measured couplings of Zn, Ga and O in crystalline oxides and hydroxides, r²SCAN's median miss was 20%, which misses our bar of 15%, LAK's 20% and HSE06's 18%. r²SCAN's were 20 to 26% too small at three Ga, 43% at the one Zn, and up to 17% too large at three O. With semicore potentials, which we tried afterwards, its median miss was 18%. We found none at In or H, or in a film.", "series": "Quadrupole couplings: added H atoms in amorphous In–Ga–Zn oxide (In:Ga:Zn = 3:1:1)", "cell": {"name": "cell 7, site 115", "atoms_with_no_defect": "In42 Ga14 Zn14 O98", "side_Å": 12.91, "film's_density_g/cm³": 6.27}, "charge": "+1", "hydrogen_is": "a hydroxyl", "atoms_within_4_Å_of_the_defect_or_described_below,_by_their_numbers_in_this_cell,_xyz_in_Å": "H 168: 0.00 0.00 0.00; O 95: 0.58 0.50 0.59; O 115: -1.27 1.36 -1.39; O 91: -1.59 -1.61 -0.68; O 155: 1.20 -0.96 -1.91; In 1: 2.40 0.59 -0.70; In 15: -0.58 0.44 2.48; In 8: -0.21 2.58 0.03; Ga 47: -2.10 -0.22 -1.73; O 117: -1.66 1.86 1.35; In 14: 0.35 -2.62 -1.01; O 101: 0.42 -2.85 0.98; O 140: 1.31 2.30 -1.52; O 109: 2.98 -0.95 0.56; Zn 62: 1.86 -1.90 1.84; In 39: 0.05 1.30 -3.07; O 71: 0.86 -0.93 3.23; O 74: -1.89 -1.30 2.64; O 153: -1.23 -0.35 -3.42; In 0: -2.96 -1.99 0.85; O 143: 1.00 1.91 3.21; Ga 50: -3.41 1.78 0.83", "about_this_form": ["The film doesn't go back once this defect is undone, so its changes include a lasting rearrangement."], "nuclei": [{"nucleus": "²H of atom 168", "is": "a hydroxyl's H", "neighbours_(and_how_many_O_each_metal_has)": "nearest O at 0.972 and 2.32 Å; its O has In at 2.21 Å (6 O), In at 2.23 Å (6 O), In at 2.29 Å (6 O)", "C_Q_MHz": {"r²SCAN": 0.281, "LAK": 0.281, "HSE06": 0.282}, "η": {"r²SCAN": 0.04, "LAK": 0.04, "HSE06": 0.04}}, {"nucleus": "¹⁷O of atom 95", "is": "a hydroxyl's O", "neighbours_(and_how_many_O_each_metal_has)": "In at 2.21 Å (6 O), In at 2.23 Å (6 O), In at 2.29 Å (6 O); H at 0.972 Å", "from_the_defect_Å": 0.97, "in_the_perfect_film": "In at 2.05 Å (6 O), In at 2.12 Å (6 O), In at 2.15 Å (6 O), In at 2.53 Å (6 O)", "moved_from_there_Å": 0.85, "in_the_perfect_film_in_r²SCAN": {"C_Q_MHz": -2.41, "η": 0.38}, "C_Q_MHz": {"r²SCAN": -6.26, "LAK": -6.66, "HSE06": -6.15}, "η": {"r²SCAN": 0.64, "LAK": 0.56, "HSE06": 0.67}}, {"nucleus": "¹¹⁵In of atom 8", "is": "the most changed metal within 4 Å", "neighbours": "O at 2.09, 2.11, 2.12, 2.16, 2.19 and 2.29 Å; nearest metal Zn at 3.25 Å", "from_the_defect_Å": 2.58, "in_the_perfect_film": "O at 2.10, 2.12, 2.12, 2.14, 2.14 and 2.26 Å; nearest metal Zn at 3.17 Å", "moved_from_there_Å": 0.08, "in_the_perfect_film_in_r²SCAN": {"C_Q_MHz": 150, "η": 0.29}, "C_Q_MHz": {"r²SCAN": -146, "LAK": -144, "HSE06": -154}, "η": {"r²SCAN": 0.67, "LAK": 0.69, "HSE06": 0.68}}], "other_atoms_within_4_Å": {"columns": "the atom (and its neighbours), its distance from the defect in Å, C_Q in MHz in the perfect film in r²SCAN, the same here in r²SCAN, LAK and HSE06, and η here in r²SCAN", "rows": ["O 115 (In2GaZn) 2.32 -3.53 -3.06 -2.94 -3.13 0.68", "O 91 (In2Ga) 2.36 3.77 3.96 3.67 4.19 0.37", "O 155 (In3, was In4) 2.45 3.98 4.16 3.91 4.34 0.35", "In 1 (6 O) 2.57 286 242 240 254 0.35", "In 15 (6 O) 2.58 223 162 161 171 0.85", "Ga 47 (4 O) 2.73 24.2 24.5 24.7 25.3 0.23", "O 117 (In2Ga) 2.83 5.37 5.90 5.60 6.05 0.26", "In 14 (5 O) 2.83 -230 -250 -248 -267 0.74", "O 101 (InZn2) 3.04 5.49 5.48 5.10 5.67 0.15", "O 140 (In4) 3.05 2.05 1.94 1.85 1.99 0.71", "O 109 (In2Zn) 3.18 4.69 5.26 4.69 5.60 0.52", "Zn 62 (4 O) 3.23 13.4 9.5 9.7 9.8 0.85", "In 39 (5 O, was 6 O) 3.34 279 -324 -322 -342 0.72", "O 71 (In2Zn2) 3.47 2.11 1.95 1.86 2.01 0.30", "O 74 (In3Zn) 3.50 2.62 2.27 2.12 2.43 0.82", "O 153 (In2GaZn) 3.65 2.04 2.24 2.15 2.28 0.37", "In 0 (6 O) 3.67 -135 -152 -150 -160 0.51", "O 143 (In3Zn) 3.87 3.45 2.96 2.80 3.09 0.36", "Ga 50 (4 O) 3.94 -13.9 -14.4 -14.4 -15.0 0.80"]}, "run_times": ["r²SCAN ground state, with core levels and field gradients, in VASP, 2 runs (168 to 169 atoms): 625 to 752 s each on 16 vCPUs (AMD EPYC, Intel Xeon).", "LAK ground state, with core levels and field gradients, in VASP (169 atoms): 557 s on 16 vCPUs (AMD EPYC).", "HSE06 ground state, with core levels and field gradients, in VASP (169 atoms): 2,153 s on 16 vCPUs (AMD EPYC)."]}